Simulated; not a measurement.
{"formula": "Sr6PdAu3", "space_group": "P2_1/m", "property": "plasma frequency and Fermi velocity", "method": {"name": "r²SCAN", "program": "The DFT code and BoltzTraP2 26.3.1", "known_error": "In our tests on 28 metals, its plasma frequencies missed the measured ones by 13% in the median and were mostly too high, most of all in the magnets Fe and FeSn, at 1.7 and 2.6 times the measured."}, "notes": ["BoltzTraP2 interpolated the bands from 1703 irreducible k-points. The sums over the Fermi surface are at 300 K, without spin–orbit coupling. The plasma frequency is Drude's, unscreened. All electrons are taken to have one mean free path λ, which isn't calculated. Correlations that make electrons heavier are left out."], "structure": {"cell": {"a": 11.748, "b": 4.415, "c": 14.286, "beta": 111.78}, "sites": [["Sr", "2e", 0.0184, 0.25, 0.3909], ["Sr", "2e", 0.0644, 0.25, 0.9068], ["Sr", "2e", 0.3996, 0.25, 0.5843], ["Sr", "2e", 0.6515, 0.25, 0.8974], ["Sr", "2e", 0.6611, 0.25, 0.201], ["Sr", "2e", 0.7436, 0.25, 0.677], ["Pd", "2e", 0.4205, 0.25, 0.2754], ["Au", "2e", 0.1593, 0.25, 0.1505], ["Au", "2e", 0.4106, 0.25, 0.9676], ["Au", "2e", 0.8053, 0.25, 0.4721]], "relaxed_in": "r²SCAN", "starting_structure": "a calculated one from the Alexandria database"}, "values": {"plasma_frequency_eV": 2.15, "rms_fermi_velocity_1e5_m_per_s": 3.03, "resistivity_times_mean_free_path_1e-16_ohm_m2": 35.0, "lowest_plasma_frequency_eV": 2.07, "highest_plasma_frequency_eV": 2.27, "resistivity_times_mean_free_path_along_best_axis_1e-16_ohm_m2": 32.1, "resistivity_times_mean_free_path_along_worst_axis_1e-16_ohm_m2": 37.4}, "ground_state": {"method": "r²SCAN", "program": "dft", "energy_above_hull_meV_per_atom": 58, "magnetic_order": "none"}, "notes_on_the_results": {"notes": ["The plasma frequency is 2.27 eV at 10° from c, 2.11 at 10° from the normal to the bc plane and 2.07 along b, with a root mean square of 2.15. On their own k-mesh, these sums have 0.66 states per eV and atom at the Fermi level.", "The resistivity times λ is 32.1 × 10⁻¹⁶ Ω m² at 18° from c, 36.0 along b and 37.4 at 18° from the normal to the bc plane, with a harmonic mean of 35.0."]}, "run_times": {"this_property": ["r²SCAN single point with band energies, 11 runs (20 atoms, 72 k-points): from 34 s (bands at 44 k-points) to 4.4 min (bands at 320 k-points) on 16 vCPUs (Intel Xeon), summing to 27 min.", "BoltzTraP2, band interpolation and Boltzmann transport, 5 runs (20 atoms, 10 bands): from 2 s (44 irreducible k-points) to 15 s (1,703 irreducible k-points) on 4 vCPUs (AMD EPYC), summing to 28 s.", "Together these used 7.3 vCPU-hours."]}}